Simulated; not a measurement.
{"formula": "Cs3PtO2", "space_group": "Pnnm", "property": "a calculation that gave no result", "of": {"calculation": "magnetocrystalline anisotropy", "settings": {"functional": "r2SCAN", "self-consistent": false}}, "method": {"name": "magnetocrystalline anisotropy, for the crystal as relaxed in r²SCAN+rVV10", "program": "dft"}, "notes": ["The remaining notes are on the crystal's structure and ground state.", "Without a U, the gap in r²SCAN+rVV10 of a compound with moments on an open d shell can be several times too narrow.", "The magnetic orders were compared without spin–orbit coupling, which is strong on Pt, and can change which is lowest.", "r²SCAN+rVV10 can choose the wrong magnetic order, or give one to a crystal that really has none."], "caution": "The crystal's structure or ground state is in some doubt; see the notes after the results.", "structure": {"cell": {"a": 6.224, "b": 11.477, "c": 4.733}, "sites": [["Cs", "2a", 0, 0, 0], ["Cs", "4g", 0.4173, 0.2291, 0], ["Pt", "2c", 0, 0.5, 0], ["O", "4g", 0.2373, 0.609, 0]], "relaxed_in": "r²SCAN+rVV10", "starting_structure": "a calculated one from the Open Quantum Materials Database"}, "ground_state": {"method": "r²SCAN+rVV10", "program": "dft", "energy_above_hull_meV_per_atom": 0, "magnetic_order": "antiferromagnetic", "kind_of_order_is_decided_in_this_method": false}, "notes_on_the_results": {"notes": ["The anisotropy is not settled, since r²SCAN loses the gap that the crystal has in its ground state; and since the spins' response to spin–orbit coupling could not be solved in second variation. The finest k-mesh has 64 points, with a smearing of 0.1 eV.", "The remaining notes are on the crystal's structure and ground state.", "The magnetic order is undecided, since the lowest states are too close to rank with confidence.", "The gap depends on the order: in r²SCAN+rVV10 and on the same k-points, another state, with a net moment of 1.0 μB per formula unit, has a gap that is 0.15 eV narrower."]}, "run_times": {"this_calculation": ["r²SCAN single point with force-theorem magnetic anisotropy, stopped by an error, 2 runs (24 atoms, 32 k-points, spin-polarised): 2.6 to 3.5 min each on 16 vCPUs (Intel Xeon).", "r²SCAN single point, 2 runs (24 atoms, spin-polarised): 38 s (32 k-points) and 71 s (64 k-points) on 16 vCPUs (Intel Xeon).", "pymatgen, Ewald sums of magnetic dipoles: 1 s on 4 vCPUs (Intel Xeon).", "Together these used 2.1 vCPU-hours."]}}